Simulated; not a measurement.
{"formula": "Nb3NiN", "space_group": "Cmcm", "property": "electric field gradients and quadrupole couplings", "method": {"name": "r²SCAN", "program": "our DFT code", "known_error": "In our tests on 74 crystals, none a known magnet or with a U, 83 quadrupole couplings lay typically 10% from the measured ones, but small ones can be far off, and in four salts with nearly degenerate d orbitals Fe's Mössbauer splittings were mostly 1.6 to 3 times too large."}, "notes": ["The gradients are for atoms at rest. Vzz is the tensor's principal value of largest size. A coupling is the size of eQVzz/h, for the isotope's tabulated quadrupole moment Q (Stone, IAEA, INDC(NDS)-0833, 2021). A site's number counts its element's sites in the structure's order.", "The gradient at Ni is less sure than the known error says. In our repeats of gradients over 0.3 × 10²¹ V/m² that passed our other checks, our DFT code's and VASP's sizes differed by over a quarter at 17 of 48 sites of Ni and 12 of 44 of Ir, against 4% of all others.", "The gradients are those of the magnetic state, whose order, uneven filling of the orbitals or slight distortion can give a site a gradient or an asymmetry that the structure's symmetry forbids. Where it makes a site's atoms differ, the largest is given. An NQR line leaves out the hyperfine field of that order, which would split it."], "caution": "Some of these results are doubtful; see the notes after them.", "structure": {"cell": {"a": 3.212, "b": 10.383, "c": 8.296}, "sites": [["Nb", "4c", 0, 0.0576, 0.25], ["Nb", "8f", 0, 0.3653, 0.0542], ["Ni", "4c", 0, 0.7475, 0.25], ["N", "4a", 0, 0, 0]], "relaxed_in": "r²SCAN", "starting_structure": "a calculated one from the Alexandria database"}, "values": {"sites": {"Nb1": {"Vzz_1e21_V_per_m2": 5.49, "asymmetry": 0.77, "Vzz_axis": "along b", "isotope": "93Nb", "quadrupole_coupling_size_MHz": 42.5, "highest_NQR_line_MHz": 6.72}, "Nb2": {"Vzz_1e21_V_per_m2": 2.06, "asymmetry": 0.22, "Vzz_axis": "along c", "isotope": "93Nb", "quadrupole_coupling_size_MHz": 15.9, "highest_NQR_line_MHz": 2.64}, "Ni": {"Vzz_1e21_V_per_m2": -5.67, "asymmetry": 0.47, "isotope": "61Ni", "quadrupole_coupling_size_MHz": 22.2, "highest_NQR_line_MHz": 11.5}, "N": {"Vzz_1e21_V_per_m2": -0.87, "asymmetry": 0.8, "isotope": "14N", "quadrupole_coupling_size_MHz": 0.428, "highest_NQR_line_MHz": 0.406}}}, "ground_state": {"method": "r²SCAN", "program": "our DFT code", "energy_above_hull_meV_per_atom": 93, "magnetic_order": "ferromagnetic", "kind_of_order_is_decided_in_this_method": false}, "notes_on_the_results": {"notes": ["By Löwdin's projections, Nb1's d orbitals hold 4.21 electrons, and dxy + dx²−y² − (dxz + dyz)/2 − dz² is −0.03, with z along the axis of Vzz; Nb2's d orbitals hold 4.20 electrons, and dxy + dx²−y² − (dxz + dyz)/2 − dz² is −0.09, with z along the axis of Vzz. These counts move charge from anions to cations, so they compare only between sites with like neighbours, and to about 0.03 electron. A positive imbalance makes Vzz more positive, but uneven p orbitals, which aren't counted, often outweigh it.", "At Ni and N, a coarser mesh of k-points may change the gradient by up to a quarter, or by 0.04 × 10²¹ V/m² where it is small.", "The remaining notes are on the crystal's structure and ground state.", "The magnetic order is undecided, since the lowest states are too close to rank with confidence. DFT often gives a metal weak moments that the real one lacks, so this one's may not be real."]}, "run_times": {"this_property": ["Our DFT code, r²SCAN single point with electric field gradients, 2 runs (10 atoms, spin-polarised): 60 s (1,280 k-points) and 3.9 min (3,024 k-points) on 16 vCPUs (Intel Xeon).", "Our DFT code, r²SCAN single point (10 atoms, 600 k-points, spin-polarised): 45 s on 16 vCPUs (Intel Xeon).", "Together these used 90 vCPU-minutes."]}}